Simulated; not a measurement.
{"formula": "Mn2AlCr3S8", "space_group": "R-3m", "property": "effective masses", "method": {"name": "r²SCAN without spin–orbit coupling or phonons, as the bare bands' conductivity masses, averaged over each edge's carriers at 300 K", "program": "The DFT code and BoltzTraP2 26.3.1", "known_error": "We have no test on magnets, whose masses depend strongly on the functional."}, "notes": ["A carrier's mass is the harmonic mean over directions.", "The distance to the next band is the least at one k-point, among the states within 0.1 eV of the edge.", "The moments are held in their order, which a real crystal may have lost at 300 K. Another order, even of nearly the same energy, can halve or double a heavy mass.", "The remaining notes are on the crystal's structure and ground state.", "r²SCAN can choose the wrong magnetic order, or give one to a crystal that really has none."], "caution": "The crystal's structure or ground state is in some doubt; see the notes after the results.", "values": {"electron_mass_mₑ": 2.0, "electron_masses_by_direction_mₑ": {"in the ab plane": 1.4, "along c": 45}, "electron_density_of_states_mass_mₑ": 5.8, "effective_density_of_conduction_states_at_300_K_per_cm3": 3.5e+20, "distance_to_the_next_conduction_band_of_its_spin_eV": 0.04, "hole_mass_mₑ": 2.5, "hole_masses_by_direction_mₑ": {"in the ab plane": 1.8, "along c": 9.2}, "hole_density_of_states_mass_mₑ": 4.0, "effective_density_of_valence_states_at_300_K_per_cm3": 2e+20, "distance_to_the_next_valence_band_of_its_spin_eV": 0.0}, "structure": {"cell": {"a": 7.162, "c": 17.458}, "sites": [["Mn", "6c", 0, 0, 0.3757], ["Al", "3a", 0, 0, 0], ["Cr", "9d", 0.5, 0, 0.5], ["S", "6c", 0, 0, 0.2383], ["S", "18h", 0.1518, 0.8482, 0.0864]], "relaxed_in": "r²SCAN", "starting_structure": "a calculated one, made by putting other elements into a structure from the Materials Project or the Crystallography Open Database and relaxing it with the learned potential PET-OMat"}, "ground_state": {"method": "r²SCAN", "program": "dft", "energy_above_hull_meV_per_atom": 0, "magnetic_order": "antiferromagnetic"}, "notes_on_the_results": {"notes": ["Two bands of one spin meet at the valence top.", "The magnetic cell is twice as large as the crystal's primitive cell. That folds the bands, so the next band can be the same one, brought from another wavevector.", "The remaining notes are on the crystal's structure and ground state.", "Without a U, the gap in r²SCAN of a compound with moments on an open d shell can be several times too narrow."]}, "run_times": {"this_property": ["r²SCAN single point with band energies, 6 runs (28 atoms, 98 k-points, spin-polarised): from 22 s (bands at 16 k-points) to 2.2 min (bands at 320 k-points) on 16 vCPUs (AMD EPYC), summing to 8.2 min.", "BoltzTraP2, band interpolation and Boltzmann transport (28 atoms, 20 bands, 420 irreducible k-points): 10 s on 4 vCPUs (Intel Xeon).", "Together these used 2.2 vCPU-hours."]}}